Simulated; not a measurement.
{"formula": "NbCuGe", "space_group": "P4/nmm", "property": "plasma frequency and Fermi velocity", "method": {"name": "r²SCAN", "program": "The DFT code and BoltzTraP2 26.3.1", "known_error": "In our tests on 28 metals, its plasma frequencies missed the measured ones by 13% in the median and were mostly too high, most of all in the magnets Fe and FeSn, at 1.7 and 2.6 times the measured."}, "notes": ["BoltzTraP2 interpolated the bands from 1372 irreducible k-points. The sums over the Fermi surface are at 300 K, without spin–orbit coupling. The plasma frequency is Drude's, unscreened. All electrons are taken to have one mean free path λ, which isn't calculated. Correlations that make electrons heavier are left out."], "structure": {"origin_choice": 2, "cell": {"a": 3.611, "c": 6.776}, "sites": [["Nb", "2c", 0.25, 0.25, 0.3659], ["Cu", "2a", 0.75, 0.25, 0], ["Ge", "2c", 0.25, 0.25, 0.7572]], "relaxed_in": "r²SCAN", "starting_structure": "a calculated one from the Open Quantum Materials Database"}, "values": {"plasma_frequency_eV": 2.49, "rms_fermi_velocity_1e5_m_per_s": 4.45, "resistivity_times_mean_free_path_1e-16_ohm_m2": 37.1, "lowest_plasma_frequency_eV": 2.43, "highest_plasma_frequency_eV": 2.61, "resistivity_times_mean_free_path_along_best_axis_1e-16_ohm_m2": 35.3, "resistivity_times_mean_free_path_along_worst_axis_1e-16_ohm_m2": 38.0}, "ground_state": {"method": "r²SCAN", "program": "dft", "energy_above_hull_meV_per_atom": 0, "magnetic_order": "none"}, "notes_on_the_results": {"notes": ["The plasma frequency is 2.43 eV in the ab plane and 2.61 along c, with a root mean square of 2.49. On their own k-mesh, these sums have 0.18 states per eV and atom at the Fermi level.", "The resistivity times λ is 38.0 × 10⁻¹⁶ Ω m² in the ab plane and 35.3 along c, with a harmonic mean of 37.1."]}, "run_times": {"this_property": ["r²SCAN single point with band energies, 5 runs (6 atoms, 486 k-points): from 14 s (bands at 90 k-points) to 21 s (bands at 320 k-points) on 4 vCPUs (AMD EPYC), summing to 88 s.", "r²SCAN single point with band energies, 2 runs (6 atoms, 486 k-points): 10 s (bands at 525 k-points) and 19 s (bands at 1,372 k-points) on 16 vCPUs (AMD EPYC).", "BoltzTraP2, band interpolation and Boltzmann transport, 4 runs (6 atoms, 6 bands): from 5 s (90 irreducible k-points) to 18 s (1,372 irreducible k-points) on 4 vCPUs (Intel Xeon), summing to 35 s.", "Together these used 16 vCPU-minutes."]}}